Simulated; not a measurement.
{"formula": "Pb8Ti8O23", "space_group": "Pm", "property": "relaxed structure and formation energy", "method": {"name": "r²SCAN+U (U = 1.4 eV on Ti)", "program": "dft", "known_error": "On oxides and halides with a U in our tests, it missed measured formation enthalpies by 0.03 eV per atom and volumes by 1% on average. Its competing phases and elements may have used any of our builds. Put on one zero, their energies agreed within 0.13 meV per atom in nine of ten, but about one magnetic run in fifty ended in another state."}, "notes": ["The values with spin–orbit coupling rest on a further run, with no atom moved. All the others leave it out. In our tests on four compounds of Pb, formation energies lay 0.12 eV per atom below measured enthalpies on average without the coupling, and 0.03 below with it.", "The hull is built from a list of measured and predicted phases of these elements, in the same method. Most of those were relaxed by a learned potential and then loosely by DFT, which in a few left the potential's cell as it was.", "The energies of the metals with a U, and of O₂, F₂ and Cl₂, each have a shift that is fitted to measured formation enthalpies.", "A label such as Pb1 counts that element's sites, in the structure's order.", "The formation energy is relative to fcc Pb, Ti's fitted energy and O₂'s fitted energy.", "Our list of phases has no other structure of this formula, so none was compared.", "The relaxed crystal is itself among the listed phases, one from the Materials Project.", "In our tests on oxides, the gap in r²SCAN with a U missed measured ones by 0.5 eV on average, and was about as often too wide as too narrow."], "caution": "Some of these results are doubtful; see the notes after them.", "values": {"formation_energy_eV_per_atom": -2.476, "energy_above_hull_meV_per_atom": 69, "band_gap_eV": 0.25, "density_g_per_cm3": 7.68, "volume_Å3_per_atom": 13.34, "magnetic_order": "none", "formation_energy_with_spin_orbit_eV_per_atom": -2.412, "band_gap_with_spin_orbit_eV": 0.36, "dimensions_of_bonding": 3, "is_polar": true, "nearest_neighbours_Å": {"Ti–O": 1.75, "Pb–O": 2.47}, "neighbours": {"Pb1": "7 O (3 at 2.49, 2 at 2.76 and 2 at 2.84 Å) and 2 Ti at 3.29 Å [4 more O at 3.36 to 3.44 Å]", "Pb2": "7 O (3 at 2.49, 2 at 2.77 and 2 at 2.84 Å) and 4 Ti (2 at 3.30 and 2 at 3.39 Å) [4 more O at 3.36 to 3.41 Å]", "Pb3, Pb6, Pb7 and Pb8": "8 O at 2.47 to 2.82 Å [more O from 3.35 Å]", "Pb4 and Pb5": "8 O (4 at 2.47 to 2.49 and 4 at 2.79 to 2.81 Å)", "Ti1, Ti3 and Ti7": "5 O at 1.75 to 2.00 Å [TiO₅ square pyramid; 1 more O at 2.58 to 2.64 Å]", "Ti2, Ti4, Ti5 and Ti6": "5 O (1 at 1.75 and 4 at 1.97 to 1.99 Å) [TiO₅ square pyramid; 1 more O at 2.60 to 2.63 Å]", "Ti8": "4 O (1 at 1.77, 2 at 1.94 and 1 at 2.47 Å) and 4 Pb (2 at 3.29 and 2 at 3.30 Å) [TiO₄ square, uneven bonds, angles 80 to 100°]", "O1, O2, O3, O4, O5, O6, O7, O9, O11, O13, O15, O17, O19, O21 and O23": "2 Ti at 1.94 to 2.00 Å (155 to 159° apart) and 2 Pb at 2.47 to 2.52 Å", "O8, O12, O14, O16, O18, O20 and O22": "1 Ti at 1.75 to 1.77 Å and 4 Pb at 2.79 to 2.84 Å", "O10": "2 Ti at 1.77 and 2.47 Å (180° apart) and 4 Pb (2 at 2.76 and 2 at 2.77 Å)"}, "shortest_distances_of_other_pairs_Å": {"Pb–Pb": 3.77, "Ti–Ti": 3.85}, "lowest_mixture_of_other_formulas": [{"formula": "PbTiO3", "space_group": "P4mm", "share_of_atoms": 0.833, "formation_energy_eV_per_atom": -2.552, "structure_is_from": "the Materials Project"}, {"formula": "PbTi3O7", "space_group": "P2_1/m", "share_of_atoms": 0.141, "formation_energy_eV_per_atom": -2.968, "structure_is_from": "the Materials Project"}, {"formula": "Pb", "share_of_atoms": 0.026}], "energy_above_that_mixture_meV_per_atom": 69}, "structure": {"cell": {"a": 11.626, "b": 3.878, "c": 12.365, "beta": 111}, "sites": [["Pb", "1a", 0, 0, 0], ["Pb", "1a", 0.123, 0, 0.7565], ["Pb", "1a", 0.2516, 0, 0.5049], ["Pb", "1a", 0.3752, 0, 0.2537], ["Pb", "1a", 0.4993, 0, 0.0043], ["Pb", "1a", 0.6279, 0, 0.7559], ["Pb", "1a", 0.7531, 0, 0.5075], ["Pb", "1a", 0.8759, 0, 0.2547], ["Ti", "1b", 0.019, 0.5, 0.5158], ["Ti", "1b", 0.1417, 0.5, 0.2647], ["Ti", "1b", 0.2645, 0.5, 0.014], ["Ti", "1b", 0.3921, 0.5, 0.7655], ["Ti", "1b", 0.5194, 0.5, 0.5172], ["Ti", "1b", 0.6429, 0.5, 0.267], ["Ti", "1b", 0.7674, 0.5, 0.0169], ["Ti", "1b", 0.8984, 0.5, 0.7697], ["O", "1a", 0.0528, 0, 0.5413], ["O", "1a", 0.1782, 0, 0.2899], ["O", "1a", 0.301, 0, 0.0388], ["O", "1a", 0.4276, 0, 0.7902], ["O", "1a", 0.556, 0, 0.5416], ["O", "1a", 0.6787, 0, 0.2892], ["O", "1a", 0.8036, 0, 0.0375], ["O", "1b", -0.0094, 0.5, 0.1646], ["O", "1b", 0.1161, 0.5, 0.4149], ["O", "1b", 0.1114, 0.5, 0.912], ["O", "1b", 0.24, 0.5, 0.1636], ["O", "1b", 0.2412, 0.5, 0.6642], ["O", "1b", 0.364, 0.5, 0.915], ["O", "1b", 0.3683, 0.5, 0.4162], ["O", "1b", 0.4918, 0.5, 0.6657], ["O", "1b", 0.4915, 0.5, 0.1663], ["O", "1b", 0.6178, 0.5, 0.4161], ["O", "1b", 0.616, 0.5, 0.9166], ["O", "1b", 0.7414, 0.5, 0.1647], ["O", "1b", 0.7461, 0.5, 0.6681], ["O", "1b", 0.8651, 0.5, 0.9124], ["O", "1b", 0.868, 0.5, 0.4149], ["O", "1b", 0.9894, 0.5, 0.6656]], "relaxed_in": "r²SCAN+U (U = 1.4 eV on Ti)", "before_relaxation": {"source": "a calculated one from the Alexandria database", "space_group": "Pm", "cell": {"a": 12.234, "b": 3.85, "c": 12.427, "beta": 106.11}, "sites": [["Pb", "1a", 0, 0, 0], ["Pb", "1a", 0.1165, 0, 0.7654], ["Pb", "1a", 0.2462, 0, 0.5124], ["Pb", "1a", 0.3727, 0, 0.2618], ["Pb", "1a", 0.4977, 0, 0.0097], ["Pb", "1a", 0.6211, 0, 0.7597], ["Pb", "1a", 0.7471, 0, 0.508], ["Pb", "1a", 0.8741, 0, 0.2562], ["Ti", "1b", 0.0182, 0.5, 0.5234], ["Ti", "1b", 0.1437, 0.5, 0.2739], ["Ti", "1b", 0.2706, 0.5, 0.0255], ["Ti", "1b", 0.3918, 0.5, 0.7736], ["Ti", "1b", 0.5189, 0.5, 0.5245], ["Ti", "1b", 0.644, 0.5, 0.2729], ["Ti", "1b", 0.7694, 0.5, 0.0229], ["Ti", "1b", 0.891, 0.5, 0.7715], ["O", "1a", 0.0566, 0, 0.5543], ["O", "1a", 0.1851, 0, 0.3033], ["O", "1a", 0.3116, 0, 0.0535], ["O", "1a", 0.4334, 0, 0.8014], ["O", "1a", 0.5606, 0, 0.5512], ["O", "1a", 0.6856, 0, 0.2985], ["O", "1a", 0.8116, 0, 0.0461], ["O", "1b", 0.0066, 0.5, 0.182], ["O", "1b", 0.1216, 0.5, 0.428], ["O", "1b", 0.1322, 0.5, 0.9331], ["O", "1b", 0.2494, 0.5, 0.1784], ["O", "1b", 0.2543, 0.5, 0.682], ["O", "1b", 0.3736, 0.5, 0.9281], ["O", "1b", 0.381, 0.5, 0.4335], ["O", "1b", 0.4969, 0.5, 0.6766], ["O", "1b", 0.5063, 0.5, 0.1816], ["O", "1b", 0.6228, 0.5, 0.4251], ["O", "1b", 0.6317, 0.5, 0.932], ["O", "1b", 0.749, 0.5, 0.1739], ["O", "1b", 0.7535, 0.5, 0.6799], ["O", "1b", 0.8732, 0.5, 0.92], ["O", "1b", 0.8816, 0.5, 0.4305], ["O", "1b", 0.9928, 0.5, 0.6789]]}}, "notes_on_the_results": {"notes": ["DFT reaches this structure both by itself and after a learned potential has taken the relaxation's first steps. No distortion of lower symmetry was looked for, except any that an order of spins or orbitals brings, so the crystal may be unstable against one.", "Through its 7 to 8 O, each Pb shares faces with 3 to 4 Pb, edges with 0 to 1 Pb and 4 Ti, and corners with 4 Pb and 4 Ti. Through its 4 to 5 O, each Ti shares edges with 4 Pb, and corners with 4 Pb and 3 to 5 Ti (Ti–O–Ti 155 to 180°).", "No lower state came from starting with parallel or opposed spins.", "Occupations of the d shells' natural orbitals, out of 1 for each spin, with U = 1.4 eV on Ti: Ti1, 0.29, 0.27, 0.20 × 2, 0.14 in both spins; Ti2, 0.29, 0.27, 0.20 × 2, 0.14 in both spins; Ti3, 0.28, 0.27, 0.21, 0.20, 0.15 in both spins; Ti4, 0.29, 0.27, 0.20 × 2, 0.14 in both spins. Other sites are left out.", "Whether the band gap is direct is left open, since the calculated cell is nearly 8 copies of a smaller one, whose bands it folds together.", "Its band edges weren't searched for again with spin–orbit coupling, so its gap with that may be too wide."]}, "run_times": {"relaxation_and_ground_state": ["The learned potential PET-MAD, first guess at the structure, which DFT may not use (39 atoms): 19 s on 4 vCPUs (Intel Xeon).", "r²SCAN+U single point, 8 runs (39 atoms): from 34 s (42 k-points, light settings) to 3.4 min (128 k-points) on 4 vCPUs, summing to 11 min.", "r²SCAN+U single point, 3 runs: from 61 s (39 atoms, 128 k-points) to 1.8 min (78 atoms, 21 k-points, spin-polarised, light settings) on 16 vCPUs (AMD EPYC), summing to 3.9 min.", "r²SCAN+U single point (39 atoms, 32 k-points, spin-polarised, light settings): 3 s on one H100 GPU.", "r²SCAN+U relaxation, 2 runs (39 atoms): 29 s (18 k-points, 9 steps) and 90 s (84 k-points, 10 steps) on 16 vCPUs (AMD EPYC).", "r²SCAN+U relaxation (39 atoms, 18 k-points, 2 steps): 27 s on 4 vCPUs (AMD EPYC 9R45).", "r²SCAN+U single point with band energies (39 atoms, 80 k-points, bands at 99 k-points): 57 s on 16 vCPUs (AMD EPYC).", "r²SCAN+U single point with band energies (39 atoms, 80 k-points, bands at 58 k-points): 4.8 min on 4 vCPUs (Intel Xeon Platinum 8488C).", "r²SCAN+U+SOC single point with band energies (39 atoms, 32 k-points, bands at 11 k-points): 9.2 min on 16 vCPUs (AMD EPYC).", "Together these used 5.4 vCPU-hours and 3 s of an H100."]}}